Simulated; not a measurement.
{"formula": "(H3O)NO3·2H2O", "space_group": "P2_12_12_1", "property": "refractive index and optical absorption", "method": {"name": "r²SCAN+rVV10 by independent particles, moved to HSE06's gap, without excitons, local fields, phonons or spin–orbit coupling", "program": "dft", "known_error": "In our tests on three crystals of molecules or rare-gas atoms the refractive index was 6 to 9% too high, partly because their relaxed cells are denser than the measured ones."}, "notes": ["Local fields, which are strong in a molecule or a molecular ion, would lower the index most along its bonds, and can halve the birefringence.", "The nitrate ion also absorbs light near 4.1 eV, by an excitation within the ion, which a band gap leaves out (in water at 303 nm: Holliman et al., 2017, Sci. Rep. 7, 11105).", "The onsets rest on HSE06's gap, which is too narrow in such crystals, and leave out excitons, which lower a real edge and so take back much of that error, or reverse it. In our two tests, that gap lay 0.3 and 0.4 eV above the measured edge of absorption.", "Coordinates of k are in the reciprocal axes of the conventional cell.", "The remaining notes are on the crystal's structure and ground state.", "In a crystal of molecules, the gap in r²SCAN+rVV10 was typically 35 to 45% narrower than by G₀W₀ in our tests."], "caution": "Some of these results are doubtful; see the notes after them.", "structure": {"cell": {"a": 3.283, "b": 9.341, "c": 14.505}, "sites": [["N", "4a", 0.1761, 0.2258, 0.1667], ["H", "4a", 0.0595, 0.8181, 0.1651], ["H", "4a", 0.0491, 0.5324, 0.666], ["H", "4a", 0.1134, 0.9119, 0.5391], ["H", "4a", 0.1488, 0.2886, 0.6154], ["H", "4a", 0.16, 0.0904, 0.5548], ["H", "4a", 0.1777, 0.0179, 0.4491], ["H", "4a", 0.2907, 0.9276, 0.8041], ["O", "4a", 0.0235, 0.1098, 0.1914], ["O", "4a", 0.1129, 0.9507, 0.8564], ["O", "4a", 0.0437, 0.008, 0.5122], ["O", "4a", 0.1703, 0.7933, 0.1047], ["O", "4a", 0.1854, 0.7579, 0.587], ["O", "4a", 0.1948, 0.3296, 0.2222]], "relaxed_in": "r²SCAN+rVV10", "starting_structure": "a calculated one from the Materials Project"}, "values": {"refractive_index_at_long_wavelengths": 1.54, "electronic_permittivity": 2.36, "refractive_index_at_589_nm": 1.55, "refractive_index_at_589_nm_by_polarisation": {"along a": 1.44, "along b": 1.6, "along c": 1.61}, "birefringence_at_long_wavelengths": 0.162, "birefringence_at_589_nm": 0.172, "abbe_number": 53, "onset_of_direct_absorption_at_1_per_μm_eV": 6.76, "onset_above_band_gap_eV": 1.04, "onset_of_direct_absorption_at_10_per_μm_eV": 6.8, "direct_absorption_at_589_nm_per_μm": 0, "efficiency_of_an_ideal_solar_cell_0.5_μm_thick_by_direct_absorption_percent": 0.0}, "ground_state": {"method": "r²SCAN+rVV10", "program": "dft", "energy_above_hull_meV_per_atom": 0, "magnetic_order": "none"}, "notes_on_the_results": {"notes": ["Every transition is moved up by 1.52 eV, which makes the least direct gap 5.78 eV, as in HSE06. The band gap in HSE06 is 5.73 eV, and without phonons nothing is absorbed between the two.", "The transition across r²SCAN+rVV10's least direct gap, at a point near k = (0.44, 0, 0), is forbidden or nearly so: its Kane energy 2|p|²/m is under 0.01 eV. The first transition at that point whose mean Kane energy is 1 eV or more lies 1.14 eV higher.", "Direct absorption that is under 1 per μm, but can still matter in a thick piece, begins at the least direct gap of 5.78 eV.", "Some polarisation reaches 1 per μm at 5.90 eV, but from 6.09 to 6.75 eV none does, and only at 6.83 eV do they all. By axis, it is first reached at 6.00 eV along a, 6.77 eV along b and 5.90 eV along c. In between, the strongest absorption falls back to 0.00 per μm, at 6.30 eV.", "Up to 13 eV, the mean ε₂, smoothed by 0.1 eV, has a peak of 5.1 at 7.2 eV.", "A weaker band lies below the main absorption, and the onset at 1 per μm may be either's.", "The remaining notes are on the crystal's structure and ground state.", "Learned potentials relaxed some other structures of this formula and put them higher, and DFT didn't calculate them, so one may still be lower."]}, "run_times": {"this_property": ["HSE06 single point with band energies (56 atoms, 12 k-points, bands at 5 k-points): 36 s on 16 vCPUs (AMD EPYC).", "r²SCAN+rVV10 single point with independent-particle optics (56 atoms, 42 k-points, 216 bands, k·p interpolation between the k-points): 46 s on 16 vCPUs (AMD EPYC).", "r²SCAN+rVV10 single point with independent-particle optics (56 atoms, 42 k-points, 1 k-point for the optics, 79 empty bands): 45 s on 16 vCPUs (AMD EPYC).", "Together these used 34 vCPU-minutes."]}}